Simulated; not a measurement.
{"formula": "Ni2FeS4", "space_group": "Imma", "property": "Bader charges", "method": {"name": "r²SCAN, with Bader's analysis of the density", "program": "our DFT code", "known_error": "In our tests on over 100 crystals, our DFT code's and VASP's mean charges of an element differed by 0.01 e in the median, and by about 0.3 e at most, in perchlorates, where our DFT code's match a calculation with all the electrons."}, "notes": ["Sites are numbered by element in the order of the structure's list, and are given only where an element's atoms differ by 0.05 e or more.", "A Bader charge is not an oxidation state: in a salt it's usually smaller, and in an alloy it also counts how the atoms share the space.", "Our own script averages the atoms' charges, and gives any maximum of the density on a bond between two like atoms of a non-metal or metalloid to those atoms.", "Electrons between the atoms, as in an electride, count as an atom's unless the density has a maximum there.", "The remaining notes are on the crystal's structure and ground state.", "Without a U, r²SCAN can turn an insulating sulfide or selenide with moments into a metal, as r²SCAN did GaV₄S₈ in our tests, though most such metals had no gap in HSE06 either.", "r²SCAN can give a metal moments that are too large, or that the real one lacks, and can choose the wrong order."], "values": {"mean_charges_e": {"Ni": 0.63, "Fe": 0.97, "S": -0.56}, "charges_of_unlike_sites_e": {"Ni1": 0.72, "Ni2": 0.54}, "mean_basin_volumes_Å3": {"Ni": 10.8, "Fe": 8.9, "S": 18.2}}, "structure": {"cell": {"a": 6.498, "b": 6.73, "c": 9.427}, "sites": [["Ni", "4a", 0, 0, 0], ["Ni", "4e", 0, 0.25, 0.6273], ["Fe", "4c", 0.25, 0.25, 0.25], ["S", "8h", 0, 0.0148, 0.2424], ["S", "8i", 0.2363, 0.25, 0.0102]], "relaxed_in": "r²SCAN", "starting_structure": "a calculated one from the Alexandria database"}, "ground_state": {"method": "r²SCAN", "program": "our DFT code", "energy_above_hull_meV_per_atom": 33, "magnetic_order": "ferrimagnetic"}, "notes_on_the_results": {"notes": ["The remaining notes are on the crystal's structure and ground state.", "The crystal lies 33 meV per atom above another structure of this formula, one from the Materials Project in space group Fd-3m."]}, "run_times": {"this_property": ["Our DFT code, r²SCAN single point with Bader charges (14 atoms, 432 k-points, spin-polarised): 78 s on 16 vCPUs (Intel Xeon)."]}}